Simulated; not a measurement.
{"formula": "Re2P", "space_group": "Pnma", "property": "a first look at the mean thermal expansion and, from orthorhombic up, each axis's", "method": {"name": "quasi-harmonic phonons in a learned potential, starting from the crystal as relaxed in r²SCAN", "program": "the learned potential PET-OMat", "settings": {"potential": "PET-OMat"}, "run_in": "PET-OMat", "by_quantity": ["bulk modulus: PET-OMat, Reuss's bound at 300 K, on a structure that the potential relaxed and DFT didn't", "Grüneisen parameter: PET-OMat, quasi-harmonic to first order, on a structure that the potential relaxed and DFT didn't, at 300 K", "heat capacity: PET-OMat, quasi-harmonic to first order, at constant pressure, on a structure that the potential relaxed and DFT didn't, at 300 K", "linear thermal expansion: PET-OMat, quasi-harmonic to first order, on a structure that the potential relaxed and DFT didn't, at 300 K; a mean over directions", "mean linear thermal expansion: PET-OMat, quasi-harmonic to first order, on a structure that the potential relaxed and DFT didn't; a mean over directions"], "in_general": "The potential, not DFT, relaxes the crystal, whose phonons are calculated with it pulled and pushed. Grüneisen's relation gives the expansion, at the volume of 0 K. A potential's phonons can change erratically with strain. Which axis expands most is often wrong. The potential gives the forces and stresses. Our own scripts relax the crystal and take its compliance and force constants by finite differences, phonopy interpolates those, and the scripts sum over the modes.", "caveats": ["The phonons are on a dense mesh, with the crystal pulled and pushed a little. The axes are those of its cell in Pnma, with a = 5.57, b = 2.96 and c = 10.11 Å. The values along them are very unsure: the length of our pulls alone can part two equivalent directions by 10 × 10⁻⁶/K, as it did when hcp Zr was treated as orthorhombic. It leaves out electrons, spins, defects, melting and other changes of phase, and any anharmonicity beyond the modes' shift with strain.", "This first-order formula was chosen here over the full quasi-harmonic one because it matched measured expansions better, and this crystal may have been among those compared."]}, "structure": {"cell": {"a": 5.528, "b": 2.946, "c": 10.054}, "sites": [["Re", "4c", 0.1465, 0.25, 0.2131], ["Re", "4c", 0.1749, 0.25, 0.9354], ["P", "4c", 0.0987, 0.25, 0.602]], "relaxed_in": "r²SCAN", "starting_structure": "a measured one from the Crystallography Open Database"}, "values": {"mean_linear_thermal_expansion_at_300_K_by_a_learned_potential_in_10⁻⁶/K": 5.5, "mean_linear_thermal_expansion_from_300_to_1000_K_by_a_learned_potential_in_10⁻⁶/K": 5.9, "mean_Grüneisen_parameter_at_300_K_by_a_learned_potential": 1.72, "thermal_pressure_coefficient_at_300_K_by_a_learned_potential_in_MPa/K": 4.6, "Reuss_bulk_modulus_at_300_K_by_a_learned_potential_in_GPa": "273.9 (and 280.4 at 0 K without vibrations)", "heat_capacity_at_constant_pressure_at_300_K_by_a_learned_potential_in_J/(K·mol_of_atoms)": 22.7, "thermal_expansion_along_a_at_300_K_by_a_learned_potential_in_10⁻⁶/K": 7.2, "thermal_expansion_along_b_at_300_K_by_a_learned_potential_in_10⁻⁶/K": 5.0, "thermal_expansion_along_c_at_300_K_by_a_learned_potential_in_10⁻⁶/K": 4.4}, "notes_on_the_results": {"notes": ["Thermal expansion, quasi-harmonic to first order, in the learned potential PET-OMat, which learned PBE. The potential itself relaxed the crystal, to 13.90 Å³ per atom, and every value here is for that structure, which DFT didn't relax. The phonons are on a dense mesh, with the crystal pulled and pushed a little. The axes are those of its cell in Pnma, with a = 5.57, b = 2.96 and c = 10.11 Å. The values along them are very unsure: the length of our pulls alone can part two equivalent directions by 10 × 10⁻⁶/K, as it did when hcp Zr was treated as orthorhombic. It leaves out electrons, spins, defects, melting and other changes of phase, and any anharmonicity beyond the modes' shift with strain.", "At 300 K the mean linear coefficient is 5.5 × 10⁻⁶/K: 7.2 along a, 5.0 along b and 4.4 along c. The mean coefficient is 3.4 at 100 K, 5.0 at 200 K, 5.7 at 400 K, 5.8 at 500 K, 5.9 at 700 K, 6.0 at 1000 K and 6.0 at 1300 K, and averages 5.9 from 300 to 1000 K. The modes and the stiffness are kept as at 0 K, so a real crystal's coefficient usually rises further when hot.", "At 300 K the coefficient is the mean Grüneisen parameter, 1.72, times the heat capacity, 2.68 J/(K cm³), over three times the bulk modulus, 277.6 GPa by Reuss's bound, all at the volume that zero-point motion gives at 0 K. The first two multiply to the thermal pressure coefficient, by which the pressure rises at fixed volume: 4.60 MPa/K.", "The lowest third of the modes, at 121 cm⁻¹ on average and with 93% of their kinetic energy on Re, have a Grüneisen parameter of 1.64, and add 1.9 × 10⁻⁶/K to the mean coefficient. For the middle third (168 cm⁻¹, 94% on Re) those are 1.87 and 2.1, and for the highest (353 cm⁻¹, 87% on P) 1.62 and 1.5.", "If the cell were held, the thermal pressure would grow by 5.93 along a, 4.29 along b and 4.12 along c, in MPa/K. The compliances that turn that into strain, at the volume of 0 K, are S₁₁ = 2.13, S₂₂ = 2.48, S₃₃ = 2.46, S₁₂ = −0.65, S₁₃ = −0.66 and S₂₃ = −0.43 per TPa.", "Zero-point motion changes the static crystal's volume by +0.26%, and warming to 300 K by a further +0.33%. That takes the bulk modulus from the static crystal's 280.4 GPa to 273.9. The heat capacity at 300 K is 22.5 J/(K·mol of atoms) at constant volume, and 22.7 at constant pressure."]}, "run_times": {"this_calculation": ["The learned potential PET-OMat, relaxation (12 atoms): 14 s on 4 vCPUs (AMD EPYC).", "The learned potential PET-OMat, relaxation, and quasi-harmonic phonons in supercells (12-atom unit cell): 4.3 min on 4 vCPUs (AMD EPYC).", "Together these used 18 vCPU-minutes."]}}